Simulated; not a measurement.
{"formula": "Ti3W(PO4)6", "space_group": "R3", "property": "point defect", "of": {"defect": "N on O's site", "site": ["O", "9b", 0.1809, 0.7215, 0.8319]}, "method": {"name": "HSE06 supercell at one k-point, with the atoms held where r²SCAN left them after a search in PBEsol, and corrected for its size", "program": "VASP 6.6.1, with our DFT code for the band gap and the permittivities, and pydefect 0.10.1 for the correction"}, "notes": ["Each charge's spin was chosen at a k-point that splits degenerate levels, and in PBEsol unless another came close there, so a higher one may be the true one. Only the nearest neighbours are listed, so longer bonds may be left out.", "In such a compound of Ti and W, HSE06's gap may be too wide as well as too narrow, and the levels' depths err with it.", "The remaining notes are on the crystal's structure and ground state.", "The gap in r²SCAN is typically 20 to 30% too narrow, by our tests."], "caution": "Some of these results are doubtful; see the notes after them.", "structure": {"cell": {"a": 8.517, "c": 21.923}, "sites": [["Ti", "3a", 0, 0, 0], ["Ti", "3a", 0, 0, 0.2187], ["Ti", "3a", 0, 0, 0.5019], ["W", "3a", 0, 0, 0.7184], ["P", "9b", 0.0005, 0.7229, 0.1106], ["P", "9b", 0.0009, 0.2849, 0.6078], ["O", "9b", 0.0159, 0.8235, 0.0522], ["O", "9b", 0.0147, 0.8263, 0.7671], ["O", "9b", 0.0477, 0.2029, 0.5546], ["O", "9b", 0.0569, 0.2095, 0.267], ["O", "9b", 0.1528, 0.4776, 0.6178], ["O", "9b", 0.1607, 0.478, 0.3336], ["O", "9b", 0.1711, 0.7119, 0.1207], ["O", "9b", 0.1809, 0.7215, 0.8319]], "relaxed_in": "r²SCAN", "starting_structure": "a calculated one from the Materials Project"}, "values": {"host_band_gap_eV": 3.93, "stable_charges": [1, 0, -1], "transition_levels": [{"charges": "+1/0", "above_valence_band_eV": 1.73, "below_conduction_band_eV": 2.2}, {"charges": "0/-1", "above_valence_band_eV": 2.22, "below_conduction_band_eV": 1.71}]}, "ground_state": {"method": "r²SCAN", "program": "our DFT code", "energy_above_hull_meV_per_atom": 2, "magnetic_order": "none"}, "notes_on_the_results": {"notes": ["Charges from +1 to −1 were calculated, in a supercell of 102 atoms whose images lie 8.8 Å apart. There, at one mean-value k-point, away from Γ, VASP relaxed twelve defect structures with PBEsol, and then, with r²SCAN, the best at each charge that the defect held. A relaxation stops, often at its first step in the second functional, once it is predicted to gain under 4 meV more in the first or 8 meV in the second, and that gain is counted. One that runs out of steps may have up to 50 meV left. The size correction (after Kumagai and Oba) uses a static permittivity of 12.8 to 13.5 by axis. Of three sites it is on the one that is lowest at a charge of −1, by 0.03 and 0.11 eV in PBEsol. Its other charges were started only there, and on another site its levels may differ. Of the eight sites that O has, only three were calculated.", "VASP then ran HSE06 on three of the defect's structures and on the perfect cell, with the atoms held. Those are the states that were stable in r²SCAN or might become so, and the hybrid hasn't tested any other charge. The valence-band top is the perfect cell's highest level, moved by r²SCAN's step from its k-point to the true top, and the gap of 3.9 eV is HSE06's by our DFT code. These values leave out spin–orbit coupling, which narrows the ground state's gap by 0.09 eV.", "As the Fermi level rises through the gap, the defect's charge goes from +1 to 0, then −1. (+1/0) lies 1.73 eV above the valence-band top and 2.20 eV below the conduction-band bottom. (0/−1) lies 2.22 eV above the valence-band top and 1.71 eV below the conduction-band bottom.", "Counting from the valence-band top, the study from r²SCAN's energies, in the same gap, has (+1/0) at 1.72 eV; (0/−1) at 2.28 eV.", "At a charge of −1, it has 1 P at 1.55 Å and 1 Ti at 1.80 Å, where O had 1 P at 1.51 Å and 1 Ti at 1.97 Å. At a charge of 0, with one unpaired electron and 71% of the atoms' spin on one N, it has 1 P at 1.60 Å and 1 Ti at 1.97 Å, where O had 1 P at 1.51 Å and 1 Ti at 1.97 Å. At a charge of +1, with two unpaired electrons and 76% of the atoms' spin on one N, it has 1 P at 1.68 Å and 1 Ti at 2.16 Å, where O had 1 P at 1.51 Å and 1 Ti at 1.97 Å.", "At a charge of +1, HSE06 leaves a force of 0.7 eV/Å, net of any in the perfect cell, on an atom, so that state might gain up to some tenths of an eV by relaxing."], "on_the_method": {"known_error": "Only two deep acceptors' levels were checked, which were 0.06 and 0.13 eV deeper than measured."}}, "run_times": {"this_property": ["Our DFT code, r²SCAN single point (34 atoms, 3×3×3 k-mesh): 19 s on 4 vCPUs (AMD EPYC).", "Our DFT code, HSE06 single point with band energies (34 atoms, 3×3×3 k-mesh, bands at 3 k-points): 3.2 min on 16 vCPUs (AMD EPYC).", "Our DFT code, r²SCAN single point with band energies (34 atoms, 50 k-points, bands at 4 k-points): 11 s on 16 vCPUs (AMD EPYC).", "Our DFT code, r²SCAN DFPT Γ-point phonons, permittivity and Born charges with their ground state (34 atoms, 50 k-points, further k-points of its own for the field's response): 2.6 min on 16 vCPUs (AMD EPYC).", "pydefect, finite-size charge corrections, 13 runs: 2 to 3 s each on 4 vCPUs, summing to 31 s.", "Its runs, timed or not, include those on the perfect crystal, and the semilocal search for the defect's structures."]}}